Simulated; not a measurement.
{"formula": "PS2F", "space_group": "Pnna", "property": "lattice thermal conductivity", "of": {"temperature_K": 300}, "method": {"name": "the phonons' Boltzmann equation with three-phonon, four-phonon and isotope scattering, and wave-like tunnelling between branches, on forces from r²SCAN+rVV10", "program": "The DFT code, phono3py 4.13 and FourPhonon 1.3, with our own scripts for the force constants", "known_error": "In our test of r²SCAN+rVV10 near 300 K on 14 crystals of layers or chains, and none of molecules, it was typically a factor of 1.4 from the measured value, and mostly too high."}, "notes": ["The crystal is taken as perfectly ordered, and any mixing of its elements on one kind of site, as in a solid solution, would usually lower the conductivity, and greatly if their masses differ widely.", "The conductivity is a mean over directions, for the perfect lattice as it is at 0 K, whether or not that survives to this temperature.", "The force constants were fitted to the forces in 86 randomly displaced supercells, with Born charges found by perturbation theory with r²SCAN.", "The strongest bonds set the cubic forces' share, which says little of a loosely held atom.", "The carriers' medians are weighted by the heat that each mode carries, and that of the free path needn't be the product of the other two. These medians follow whichever modes still carry the heat, so more scattering can raise them.", "Branches are counted from the lowest at each wavevector.", "The phonons' mesh has 405 wavevectors, and a listed mode's share of the heat is that of all its equivalent wavevectors together. The modes nearest Γ also stand for the longer waves that the mesh misses, so their shares, and those of the lowest frequencies, depend on the mesh. The four-phonon rates are sampled at random, so the lifetime and share of a mode that is scattered mostly that way can be far off.", "Tunnelling between branches is in the conductivity, and is left out of the shares of the heat and of the medians.", "Wavevectors q are in the reciprocal axes of the conventional cell.", "The remaining notes are on the crystal's structure and ground state.", "The gap in r²SCAN+rVV10 is typically 20 to 30% too narrow, by our tests."], "caution": "Some of these results are doubtful; see the notes after them.", "structure": {"cell": {"a": 5.874, "b": 6.313, "c": 9.114}, "sites": [["P", "4c", 0.25, 0, 0.0492], ["S", "8e", 0.0529, 0.2242, 0.9507], ["F", "4c", 0.25, 0, 0.2233]], "relaxed_in": "r²SCAN+rVV10", "starting_structure": "a calculated one from the Alexandria database"}, "values": {"conductivity_W_per_m_K": 2.1, "conductivity_by_axis_W_per_m_K": {"a": 5.3, "b": null, "c": null}, "isotopically_pure_conductivity_W_per_m_K": 2.1, "conductivity_in_100_nm_grains_W_per_m_K": 1.9, "frequency_below_which_heat_is_carried_in_100_nm_grains_cm-1": {"50%": 110, "90%": 357}, "percent_of_heat_by_the_lowest_three_branches_in_100_nm_grains": 17, "lattice_thermal_diffusivity_mm2_per_s": 1.3, "isochoric_heat_capacity_MJ_per_m3_K": 1.56, "heat_carriers": {"median_free_path_nm": 6.2, "median_speed_km_per_s": 3.2, "median_lifetime_ps": 1.9, "percent_of_heat_capacity_that_carries_half_the_heat": 4.4}, "frequency_below_which_heat_is_carried_cm-1": {"50%": 107, "90%": 350}, "percent_of_heat_by_frequency_cm-1": {"0 to 50": 20, "50 to 100": 30, "100 to 150": 11, "150 to 200": 8, "200 to 250": 12, "250 to 300": 6, "300 to 350": 2, "350 to 400": 7, "over 400": 3}, "percent_of_heat_by_branch": {"1": 4, "2": 7, "3": 7, "4": 11, "5": 7, "6": 10, "7 to 48": 53}, "modes_that_carry_the_most_heat": [{"branch": 4, "at": "q = (1/9, 1/9, 1/5)", "equivalent_wavevectors": 8, "frequency_cm-1": 50, "speed_km_per_s": 5.4, "lifetime_ps": 4.0, "percent_of_heat": 2.1}, {"branch": 4, "at": "q = (1/9, 1/9, 0)", "equivalent_wavevectors": 4, "frequency_cm-1": 50, "speed_km_per_s": 6.8, "lifetime_ps": 4.3, "percent_of_heat": 1.9}, {"branch": 6, "at": "q = (1/9, 1/9, 1/5)", "equivalent_wavevectors": 8, "frequency_cm-1": 57, "speed_km_per_s": 6.1, "lifetime_ps": 3.1, "percent_of_heat": 1.6}, {"branch": 4, "at": "q = (1/9, 0, 1/5)", "equivalent_wavevectors": 4, "frequency_cm-1": 50, "speed_km_per_s": 6.3, "lifetime_ps": 3.7, "percent_of_heat": 1.5}, {"branch": 5, "at": "q = (1/9, 1/9, 2/5)", "equivalent_wavevectors": 8, "frequency_cm-1": 53, "speed_km_per_s": 5.1, "lifetime_ps": 3.5, "percent_of_heat": 1.4}, {"branch": 6, "at": "q = (1/9, 2/9, 1/5)", "equivalent_wavevectors": 8, "frequency_cm-1": 58, "speed_km_per_s": 6.0, "lifetime_ps": 2.4, "percent_of_heat": 1.3}, {"branch": 3, "at": "q = (1/9, 4/9, 1/5)", "equivalent_wavevectors": 8, "frequency_cm-1": 49, "speed_km_per_s": 4.0, "lifetime_ps": 4.4, "percent_of_heat": 1.1}, {"branch": 6, "at": "q = (1/9, 1/9, 0)", "equivalent_wavevectors": 4, "frequency_cm-1": 58, "speed_km_per_s": 6.4, "lifetime_ps": 3.6, "percent_of_heat": 1.1}], "heat_capacity_weighted_anharmonic_linewidth_percent_of_frequency": 3.0, "that_linewidth_without_four_phonon_scattering_percent": 1.9, "cubic_forces_at_classical_thermal_displacements_percent_of_harmonic": 14, "four_phonon_percent_of_heat_carrying_phonons_scattering": 26, "tunnelling_percent_of_conductivity": 8}, "ground_state": {"method": "r²SCAN+rVV10", "program": "dft", "energy_above_hull_meV_per_atom": 112, "magnetic_order": "none"}, "notes_on_the_results": {"notes": ["The lowest value by direction isn't settled, since much of it is tunnelling between modes, which this method overestimates across weakly bound layers or chains. So only the highest counts as a value.", "The conductivity would be 51% higher without four-phonon scattering, and 3% lower in the relaxation-time approximation.", "Our own correction for the longest sound waves, which phono3py's mesh samples poorly, gives 4% of the conductivity.", "The grains' walls are taken to scatter every phonon. The conductivity in grains includes 0.16 W/(m K) of tunnelling, which was calculated again with the walls' scattering added to the modes' widths.", "Tunnelling isn't calculated again for the mean values without four-phonon scattering and with one isotope of each element, but is held at 0.16 W/(m K).", "By the fitted force constants, the lowest optical mode at Γ is 28 cm⁻¹, moving the atoms mostly along a, with 63% of its kinetic energy on S, 27% on P and 10% on F; and the lowest mode of the waves that double the cell, at q = (0, 1/2, 1/2), is 17 cm⁻¹, moving the atoms mostly along a, with 59% of its kinetic energy on S, 27% on P and 14% on F. Under 40 cm⁻¹ the fit can be off by tens of cm⁻¹, and can hide a weak instability. A mode can be low because its atoms are heavy, so these shares needn't show which atom is held most loosely.", "In its harmonic spectrum, by frozen waves, a mode at Γ or on the zone's boundary is too soft, beside the calculation's noise, to be sure of its frequency or that it's real.", "The remaining notes are on the crystal's structure and ground state.", "The crystal's relaxation began in space group P2_1/c with 16 atoms in the primitive cell, and ended within 0.03 Å of the higher symmetry of space group Pnna."]}, "run_times": {"this_property": ["Drawing of randomly displaced supercells: 2 s on 4 vCPUs (AMD EPYC).", "r²SCAN+rVV10 single point, 90 runs: from 6 s (48 atoms, 4 k-points) to 19 s (80 atoms, 4 k-points) on 16 vCPUs, summing to 14 min.", "r²SCAN DFPT permittivity and Born charges with their ground state (16 atoms, 48 k-points, further k-points of its own for the field's response): 25 s on 16 vCPUs (AMD EPYC).", "phono3py and FourPhonon, phonon Boltzmann transport with three-phonon scattering and randomly sampled four-phonon processes, after a fit of force constants to given forces (16 atoms, 405 three-phonon q-points): 4.3 min on 16 vCPUs (AMD EPYC).", "Together these used 5.1 vCPU-hours."]}}